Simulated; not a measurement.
{"subject": "A step of wet etching: the Sn–O bond of Sn(OH)₃–OIn(OH)₂(H₂O), attacked in water by HF with H₃O⁺, with 3 further water molecules", "context": "The cluster is a free molecule that stands for one site of an oxide of In, Ga, Zn or Sn, such as IGZO or ITO, with no lattice to hold it. A metal starts with at most four neighbours here, fewer than it has in many solids, and so may react far more easily than its film. Its levels include its uptake of water, which is taken to be fast, so they aren't like for like with a nonmetal's. It can take up only the case's own few waters, which it shares with any second metal, so it may still have too few. The etchant is met in acidified HF. Clusters and etchants are crossed systematically, so this needn't be a workable etch, and one step's rate isn't a film's etch rate.", "cluster_smiles": "[OH][In]([OH])(<-[OH2])[O:2][Sn:1]([OH])([OH])[OH]", "etchant_smiles": "[FH:3].[OH3+]", "numbered_atoms": "1 is the centre, 2 leaves it, and 3 or an atom like it attacks. Protons on N, O, S and halogens are free to move, so the names are of the starting forms.", "total_charge": 1, "method": {"search": "A learned potential (OrbMol-v2), with a correction for the solvent that we fitted to DFT, searched at random for the complexes, intermediates and saddles, with protons passing directly or by way of the other molecules. It kept only paths on which the named etchant breaks the named bond, though a water may bind the centre too, and which leave the cluster's other bonds whole. So an attack by another of the molecules, on another bond or on a capping group may be faster. It also left out structures with a further bridge to a metal, which can be much lower. Most of that search ran on a quicker network that we taught to copy the potential, which then refined the lowest. A second search tried more of the waters on each metal, and other ways of sharing them and their protons, at the minima and saddles of the likelier paths, and a third did so again at those that then seemed to decide the barrier. DFT converged those that seemed clearly lower, and ωB97M-V chose among them. B3LYP-D4 binds each of a metal's ligands about 10 kJ/mol more weakly than ωB97M-V. That, and its liking for H₃O⁺, were then allowed for in choosing those forms, the paths and the side wells. All structures are closed shells, so no path by way of radicals, or of the solid's own electrons and holes, was searched.", "structures_and_vibrations": "B3LYP-D4 in PySCF, in a C-PCM continuum of water with SMD's radii (but at least 2 Å for metals), then converged the lowest candidates, followed each saddle downhill to both its ends by relaxations in short steps, and gave the vibrations, by differences of its forces. Its basis is def2-SVP on H to F, and def2-TZVP on heavier atoms without the main groups' f functions, with diffuse functions on N, chalcogens and halogens. Every structure, vibration and energy here is from DFT or beyond. ", "energies": "Final energies are single points by PySCF, in the def2-TZVPD basis with density fitting, in SMD's continuum of water at 25 °C, with SMD18's radii for Br and I and at least 2 Å for each metal. Elements past Kr have def2's scalar-relativistic core potentials, and there is no other relativity, no spin–orbit coupling and no counterpoise correction. The second continuum is C-PCM, with 1.2 times the van der Waals radii (1.32 Å for H, and at least 2.4 Å for metals) and no surface tensions. The values in a vacuum are on the same structures. There most ions with two or more negative charges don't bind their last electrons, which only the basis holds in. CCSD(T) is a composite estimate of its basis limit in a vacuum, with ωB97M-V's solvation energy added: Hartree–Fock in quadruple zeta, MP2's correlation extrapolated from triple and quadruple zeta (both by PySCF), and Psi4's DLPNO-CCSD(T) less its local MP2 in triple zeta, with its normal cut-offs, but for a tight one on pairs and looser ones on triples. The bases are jun-cc-pV(n+d)Z for H, B to F and Al to Cl, cc-pwCVnZ for the d block, and aug-cc-pwCVnZ less its highest diffuse shell for the heavier p block, with core potentials from Cu on. The d block's outer cores and the heavier p block's d shells are correlated, and other cores are frozen. On 14 small reactions of ours, the local approximation was 0.014 eV (0.6% of their mean size) from canonical CCSD(T) on average, and at most 0.04 eV (3%), and bound every complex a little too weakly.", "charges_and_bond_orders": "Charges, Wiberg's bond orders (both in intrinsic atomic orbitals) and frontier levels are ωB97M-V's in SMD. Atoms are numbered by their lines in that point's own structure, and angles are in degrees.", "free_energies": "A free energy adds to each method's energy the zero-point and thermal terms of a rigid rotor and harmonic oscillator, with Grimme's free-rotor entropy for soft modes, at 1 mol/L. Each state is the lowest arrangement that was found for it, with no symmetry number or entropy of conformers, so values are for one bond. Changes of conformer and of hydrogen bonds, the moves of protons away from an intermediate's centre or within the reactants' and products' complexes, and a metal's uptake of water are all taken to be fast.", "barriers_and_rates": "The barrier is the largest rise in free energy along the path, from the separate reactants, their complex, or any intermediate that is reached before that rise's top. B3LYP-D4, with estimated thermal terms, judges which minima off the path are so reached. But where such a minimum seemed deep enough to raise the barrier, and its way in lay within about 30 kJ/mol of that top, ωB97M-V at 25 °C settles it for all methods. Every method's barrier is along the path that is lowest by ωB97M-V, which needn't be its own lowest. Rates are Eyring's, with no tunnelling or recrossing. The continuum is that of pure water at 25 °C at every temperature, which is a rough stand-in for a hot or concentrated bath, and its own entropy is counted in the energy. Bringing molecules together costs a gas's entropy here, so a barrier from the separate reactants probably grows too fast with temperature, by roughly 15 kJ/mol in 100 K, and these rates give no reliable activation energy."}, "known_errors": "These calculations missed their check against measurements, in every method. On 31 measured rates of molecules in water, ωB97M-V's barriers are 13 kJ/mol (17%) off on average, which is over a hundredfold in rate. It orders 49 of 53 clearly different pairs of molecules' rates rightly, but its differences are about as far off as the measured ones are large. Against 19 etch rates of Si, Ge and their compounds, each taken as one site's barrier, it's 27 kJ/mol (30%) off, and orders only 16 of 21 clear pairs rightly, so it doesn't predict selectivities. Its 22 activation energies are 30 kJ/mol (51%) too low on average. No molecule tested an oxidation, fluoride's attack on Si, or any bond of Si or Ge but Si–O, and nothing tested HfO₂, ZrO₂, a low-k film or any III–V compound but AlN. For metals, ωB97M-V's barriers are 15 kJ/mol (29%) too low on average for eight exchanges on dissolved Al and Ga. Against nine etch rates of metals' oxides they are 44 (54%) too low, and order only 8 of 14 clear pairs rightly. In our own tests, three new searches in place of the one, with an earlier and less thorough way of following them up, moved 102 barriers by 4 kJ/mol (6%) on average, 13 of them by over 10, and by at most 26. Converging and vibrating the structures again in a triple-zeta basis on every atom moved 21 smaller cases' barriers by 1.2 kJ/mol (1.4%) on average, and by at most 4. The forces leave out the grid's response. Adding it, on a finer grid, moved 34 structures' free energies by 0.3 kJ/mol on average (0.4% of a typical barrier), and by at most 3.", "separate_reactants": {"about": "The zero of every level is the cluster alone at 1 mol/L, and the etchant together with its waters at 1 mol/L, each in the continuum. That leaves out the coming together of HF and H₃O⁺ from a dilute bath, whose free energy is +21 kJ/mol by ωB97M-V at 1 mol/L, from three waters round each. Its metal has taken up no more water there, so the other levels include any that it then binds.", "cluster": {"centre": "Sn6", "centre's_charge": 2.01, "centre's_neighbours": [{"atoms": "Sn6–O5", "group": "O(In), which leaves", "length_ang": 1.942, "bond_order": 0.81, "charge": -1.06, "hydrogen_bonds_accepted": 0}, {"atoms": "Sn6–O7", "group": "OH", "length_ang": 1.983, "bond_order": 0.7, "charge": -0.92, "hydrogen_bonds_accepted": 0, "angle_from_the_leaving_atom": 117}, {"atoms": "Sn6–O8", "group": "OH", "length_ang": 1.983, "bond_order": 0.7, "charge": -0.92, "hydrogen_bonds_accepted": 0, "angle_from_the_leaving_atom": 115}, {"atoms": "Sn6–O9", "group": "OH", "length_ang": 2.014, "bond_order": 0.6, "charge": -0.88, "hydrogen_bonds_accepted": 1, "angle_from_the_leaving_atom": 105}], "highest_filled_eV": -10.721, "lowest_empty_eV": -0.364}, "etchant_with_its_waters": {"molecules": "HF + H₃O⁺ + 3 H₂O", "highest_filled_eV": -12.274, "imaginary_modes_counted_as_real_per_cm": ["30i"]}}, "mechanism": "binding first: the metal takes a new group, beside its waters or in place of one, and the bond breaks afterwards", "lowest_path_found": [{"point": "the reactants' complex", "molecules": "InSnH₁₇O₁₁²⁺ + F⁻", "free_energy_at_25_C_kJ_per_mol": {"ωB97M-V": -160.8, "PBE0-D3(BJ)": -133.8, "r²SCAN-D4": -161.9, "LC-ωPBE-D3(BJ)": -153.7, "ωB97M-V in C-PCM": -166.9}, "energy_without_thermal_terms_by_ωB97M-V_kJ_per_mol": -243.8, "centre": "Sn6", "centre's_charge": 1.96, "centre's_neighbours": [{"atoms": "Sn6–O5", "group": "OH(In), which leaves", "length_ang": 2.129, "bond_order": 0.4, "charge": -0.87, "hydrogen_bonds_accepted": 0}, {"atoms": "Sn6–O7", "group": "OH", "length_ang": 2.079, "bond_order": 0.5, "charge": -0.9, "hydrogen_bonds_accepted": 1, "angle_from_the_leaving_atom": 86}, {"atoms": "Sn6–O8", "group": "OH₂", "length_ang": 2.228, "bond_order": 0.32, "charge": -0.75, "hydrogen_bonds_accepted": 0, "angle_from_the_leaving_atom": 81}, {"atoms": "Sn6–O9", "group": "OH", "length_ang": 2.037, "bond_order": 0.59, "charge": -0.97, "hydrogen_bonds_accepted": 0, "angle_from_the_leaving_atom": 89}, {"atoms": "Sn6–O11", "group": "OH", "length_ang": 2.073, "bond_order": 0.5, "charge": -0.88, "hydrogen_bonds_accepted": 1, "angle_from_the_leaving_atom": 91}, {"atoms": "Sn6–O14", "group": "OH", "length_ang": 2.034, "bond_order": 0.6, "charge": -0.97, "hydrogen_bonds_accepted": 0, "angle_from_the_leaving_atom": 172}]}, {"point": "saddle 1", "what": "Between the two ends of its descents, Sn6–F10 forms.", "unstable_mode_per_cm": "84i", "that_mode_mostly_changes": ["Sn6–F10"], "free_energy_at_25_C_kJ_per_mol": {"ωB97M-V": -127.9, "PBE0-D3(BJ)": -104.5, "r²SCAN-D4": -129.7, "LC-ωPBE-D3(BJ)": -119.1, "ωB97M-V in C-PCM": -129.8}, "energy_without_thermal_terms_by_ωB97M-V_kJ_per_mol": -216.4, "centre": "Sn6", "centre's_charge": 1.97, "centre's_neighbours": [{"atoms": "Sn6–O5", "group": "OH(In), which leaves", "length_ang": 2.097, "bond_order": 0.45, "charge": -0.86, "hydrogen_bonds_accepted": 0}, {"atoms": "Sn6–O7", "group": "OH", "length_ang": 2.064, "bond_order": 0.53, "charge": -0.88, "hydrogen_bonds_accepted": 1, "angle_from_the_leaving_atom": 82}, {"atoms": "Sn6–O9", "group": "OH", "length_ang": 2.015, "bond_order": 0.64, "charge": -0.96, "hydrogen_bonds_accepted": 0, "angle_from_the_leaving_atom": 145}, {"atoms": "Sn6–F10", "group": "F", "length_ang": 3.048, "bond_order": 0.05, "charge": -0.67, "hydrogen_bonds_accepted": 3, "angle_from_the_leaving_atom": 84}, {"atoms": "Sn6–O11", "group": "OH", "length_ang": 2.051, "bond_order": 0.56, "charge": -0.92, "hydrogen_bonds_accepted": 1, "angle_from_the_leaving_atom": 81}, {"atoms": "Sn6–O14", "group": "OH", "length_ang": 2.005, "bond_order": 0.65, "charge": -0.95, "hydrogen_bonds_accepted": 0, "angle_from_the_leaving_atom": 106}]}, {"point": "intermediate 1", "what": "an intermediate with the bond whole, and a new group other than water on the metal", "molecules": "InSnH₁₅O₁₀F⁺ + H₂O", "free_energy_at_25_C_kJ_per_mol": {"ωB97M-V": -186.0, "PBE0-D3(BJ)": -157.1, "r²SCAN-D4": -186.3, "LC-ωPBE-D3(BJ)": -177.1, "ωB97M-V in C-PCM": -193.2}, "energy_without_thermal_terms_by_ωB97M-V_kJ_per_mol": -270.0, "centre": "Sn6", "centre's_charge": 1.98, "centre's_neighbours": [{"atoms": "Sn6–O5", "group": "OH(In), which leaves", "length_ang": 2.145, "bond_order": 0.39, "charge": -0.87, "hydrogen_bonds_accepted": 0}, {"atoms": "Sn6–O7", "group": "OH", "length_ang": 2.077, "bond_order": 0.5, "charge": -0.89, "hydrogen_bonds_accepted": 1, "angle_from_the_leaving_atom": 82}, {"atoms": "Sn6–O9", "group": "OH", "length_ang": 2.068, "bond_order": 0.52, "charge": -0.92, "hydrogen_bonds_accepted": 1, "angle_from_the_leaving_atom": 83}, {"atoms": "Sn6–F10", "group": "F", "length_ang": 2.039, "bond_order": 0.43, "charge": -0.7, "hydrogen_bonds_accepted": 0, "angle_from_the_leaving_atom": 86}, {"atoms": "Sn6–O11", "group": "OH", "length_ang": 2.043, "bond_order": 0.58, "charge": -0.97, "hydrogen_bonds_accepted": 0, "angle_from_the_leaving_atom": 177}, {"atoms": "Sn6–O14", "group": "OH", "length_ang": 2.095, "bond_order": 0.47, "charge": -0.89, "hydrogen_bonds_accepted": 1, "angle_from_the_leaving_atom": 94}]}, {"point": "saddle 2", "what": "Between the two ends of its descents, H22 moves from O1 to O13 and H29 moves from O13 to O5.", "unstable_mode_per_cm": "654i", "that_mode_mostly_changes": ["O13–H29", "O5–H29"], "free_energy_at_25_C_kJ_per_mol": {"ωB97M-V": -136.6, "PBE0-D3(BJ)": -115.5, "r²SCAN-D4": -147.3, "LC-ωPBE-D3(BJ)": -129.6, "ωB97M-V in C-PCM": -145.5}, "energy_without_thermal_terms_by_ωB97M-V_kJ_per_mol": -208.5, "note": "By ωB97M-V, with the thermal terms, it lies under a neighbouring minimum, and so is no barrier from that side.", "centre": "Sn6", "centre's_charge": 2.0, "centre's_neighbours": [{"atoms": "Sn6–O5", "group": "OH₂(In), which leaves", "length_ang": 2.235, "bond_order": 0.31, "charge": -0.74, "hydrogen_bonds_accepted": 0}, {"atoms": "Sn6–O7", "group": "OH", "length_ang": 2.039, "bond_order": 0.55, "charge": -0.88, "hydrogen_bonds_accepted": 1, "angle_from_the_leaving_atom": 81}, {"atoms": "Sn6–O9", "group": "OH₂", "length_ang": 2.179, "bond_order": 0.35, "charge": -0.75, "hydrogen_bonds_accepted": 0, "angle_from_the_leaving_atom": 86}, {"atoms": "Sn6–F10", "group": "F", "length_ang": 2.023, "bond_order": 0.45, "charge": -0.69, "hydrogen_bonds_accepted": 0, "angle_from_the_leaving_atom": 86}, {"atoms": "Sn6–O11", "group": "OH", "length_ang": 2.026, "bond_order": 0.61, "charge": -0.96, "hydrogen_bonds_accepted": 0, "angle_from_the_leaving_atom": 173}, {"atoms": "Sn6–O14", "group": "OH", "length_ang": 2.026, "bond_order": 0.6, "charge": -0.96, "hydrogen_bonds_accepted": 0, "angle_from_the_leaving_atom": 86}], "other_changing_bonds": [{"atoms": "O1–H22", "length_ang": 1.537, "bond_order": 0.19}, {"atoms": "O5–H29", "length_ang": 1.188, "bond_order": 0.44}, {"atoms": "O13–H22", "length_ang": 1.033, "bond_order": 0.65}, {"atoms": "O13–H29", "length_ang": 1.24, "bond_order": 0.39}]}, {"point": "intermediate 2", "what": "an intermediate with the bond whole, and a new group other than water on the metal", "molecules": "InSnH₁₅O₁₀F⁺ + H₂O", "free_energy_at_25_C_kJ_per_mol": {"ωB97M-V": -136.2, "PBE0-D3(BJ)": -110.6, "r²SCAN-D4": -137.3, "LC-ωPBE-D3(BJ)": -124.7, "ωB97M-V in C-PCM": -140.3}, "energy_without_thermal_terms_by_ωB97M-V_kJ_per_mol": -223.2, "centre": "Sn6", "centre's_charge": 1.99, "centre's_neighbours": [{"atoms": "Sn6–O5", "group": "OH₂(In), which leaves", "length_ang": 2.477, "bond_order": 0.18, "charge": -0.68, "hydrogen_bonds_accepted": 0}, {"atoms": "Sn6–O7", "group": "OH", "length_ang": 2.051, "bond_order": 0.56, "charge": -0.91, "hydrogen_bonds_accepted": 1, "angle_from_the_leaving_atom": 82}, {"atoms": "Sn6–O9", "group": "OH", "length_ang": 2.051, "bond_order": 0.52, "charge": -0.88, "hydrogen_bonds_accepted": 1, "angle_from_the_leaving_atom": 86}, {"atoms": "Sn6–F10", "group": "F", "length_ang": 2.019, "bond_order": 0.46, "charge": -0.68, "hydrogen_bonds_accepted": 0, "angle_from_the_leaving_atom": 79}, {"atoms": "Sn6–O11", "group": "OH", "length_ang": 2.049, "bond_order": 0.54, "charge": -0.88, "hydrogen_bonds_accepted": 1, "angle_from_the_leaving_atom": 80}, {"atoms": "Sn6–O14", "group": "OH", "length_ang": 2.02, "bond_order": 0.62, "charge": -0.96, "hydrogen_bonds_accepted": 0, "angle_from_the_leaving_atom": 171}]}, {"point": "saddle 3", "what": "Between the two ends of its descents, Sn6–O5 breaks.", "unstable_mode_per_cm": "112i", "that_mode_mostly_changes": ["O5–Sn6"], "free_energy_at_25_C_kJ_per_mol": {"ωB97M-V": -135.2, "PBE0-D3(BJ)": -107.8, "r²SCAN-D4": -132.2, "LC-ωPBE-D3(BJ)": -123.7, "ωB97M-V in C-PCM": -146.1}, "energy_without_thermal_terms_by_ωB97M-V_kJ_per_mol": -216.1, "centre": "Sn6", "centre's_charge": 2.0, "centre's_neighbours": [{"atoms": "Sn6–O5", "group": "OH₂(In), which leaves", "length_ang": 2.867, "bond_order": 0.07, "charge": -0.72, "hydrogen_bonds_accepted": 0}, {"atoms": "Sn6–O7", "group": "OH", "length_ang": 2.002, "bond_order": 0.66, "charge": -0.94, "hydrogen_bonds_accepted": 0, "angle_from_the_leaving_atom": 171}, {"atoms": "Sn6–O9", "group": "OH", "length_ang": 2.02, "bond_order": 0.61, "charge": -0.92, "hydrogen_bonds_accepted": 1, "angle_from_the_leaving_atom": 64}, {"atoms": "Sn6–F10", "group": "F", "length_ang": 2.054, "bond_order": 0.42, "charge": -0.66, "hydrogen_bonds_accepted": 1, "angle_from_the_leaving_atom": 82}, {"atoms": "Sn6–O11", "group": "OH", "length_ang": 2.051, "bond_order": 0.54, "charge": -0.89, "hydrogen_bonds_accepted": 1, "angle_from_the_leaving_atom": 85}, {"atoms": "Sn6–O14", "group": "OH", "length_ang": 2.032, "bond_order": 0.57, "charge": -0.87, "hydrogen_bonds_accepted": 1, "angle_from_the_leaving_atom": 78}]}, {"point": "the products' complex", "molecules": "InH₁₁O₆²⁺ + SnH₆O₅F⁻", "free_energy_at_25_C_kJ_per_mol": {"ωB97M-V": -164.2, "PBE0-D3(BJ)": -134.3, "r²SCAN-D4": -162.4, "LC-ωPBE-D3(BJ)": -154.4, "ωB97M-V in C-PCM": -181.4}, "energy_without_thermal_terms_by_ωB97M-V_kJ_per_mol": -236.2, "centre": "Sn6", "centre's_charge": 1.99, "centre's_neighbours": [{"atoms": "Sn6–O5", "group": "OH₂(In), which leaves", "length_ang": 3.968, "bond_order": 0, "charge": -0.75, "hydrogen_bonds_accepted": 0}, {"atoms": "Sn6–O7", "group": "OH", "length_ang": 2.055, "bond_order": 0.52, "charge": -0.89, "hydrogen_bonds_accepted": 1}, {"atoms": "Sn6–O9", "group": "OH", "length_ang": 2.049, "bond_order": 0.53, "charge": -0.88, "hydrogen_bonds_accepted": 1}, {"atoms": "Sn6–F10", "group": "F", "length_ang": 2.03, "bond_order": 0.45, "charge": -0.69, "hydrogen_bonds_accepted": 0}, {"atoms": "Sn6–O11", "group": "OH", "length_ang": 2.054, "bond_order": 0.52, "charge": -0.89, "hydrogen_bonds_accepted": 1}, {"atoms": "Sn6–O13", "group": "OH₂", "length_ang": 2.309, "bond_order": 0.26, "charge": -0.71, "hydrogen_bonds_accepted": 0}, {"atoms": "Sn6–O14", "group": "OH", "length_ang": 2.027, "bond_order": 0.61, "charge": -0.96, "hydrogen_bonds_accepted": 0}], "imaginary_modes_counted_as_real_per_cm": ["38i"]}], "barrier": {"at_25_C_kJ_per_mol": {"ωB97M-V": 50.8, "PBE0-D3(BJ)": 49.3, "r²SCAN-D4": 54.1, "LC-ωPBE-D3(BJ)": 53.4, "ωB97M-V in C-PCM": 52.9}, "range_over_the_methods_kJ_per_mol": 4.8, "that_range_as_percent_of_ωB97M-V's_barrier": 9, "by_ωB97M-V_it_runs": "from intermediate 1 to saddle 3", "its_parts_by_ωB97M-V_kJ_per_mol": {"energy_in_a_vacuum": -60.5, "the_continuum": 114.4, "zero_point_energy": -0.5, "thermal_enthalpy": 1.1, "minus_T_times_entropy": -3.6}, "the_same_rise_by_the_structures'_B3LYP-D4_kJ_per_mol": 51.9}, "rates": [{"celsius": 25, "barrier_by_ωB97M-V_kJ_per_mol": 50.8, "log10_of_the_rate_per_second_with_1_mol_per_L_of_etchant_with_its_parts_together": {"ωB97M-V": 3.9, "PBE0-D3(BJ)": 4.2, "r²SCAN-D4": 3.3, "LC-ωPBE-D3(BJ)": 3.4, "ωB97M-V in C-PCM": 3.5}}, {"celsius": 80, "barrier_by_ωB97M-V_kJ_per_mol": 50.5, "log10_of_the_rate_per_second_with_1_mol_per_L_of_etchant_with_its_parts_together": {"ωB97M-V": 5.4, "PBE0-D3(BJ)": 5.6, "r²SCAN-D4": 4.9, "LC-ωPBE-D3(BJ)": 5.0, "ωB97M-V in C-PCM": 5.1}}], "another_path": {"mechanism": "binding first: the metal takes a new group, beside its waters or in place of one, and the bond breaks afterwards", "points": ["the reactants' complex", "saddle 1", "intermediate 1", {"point": "saddle 4", "what": "Between the two ends of its descents, Sn6–O5 breaks.", "unstable_mode_per_cm": "86i", "that_mode_mostly_changes": ["O5–Sn6"], "free_energy_at_25_C_kJ_per_mol": {"ωB97M-V": -131.9, "PBE0-D3(BJ)": -106.1, "r²SCAN-D4": -128.1, "LC-ωPBE-D3(BJ)": -121.5, "ωB97M-V in C-PCM": -146.2}, "energy_without_thermal_terms_by_ωB97M-V_kJ_per_mol": -213.3, "centre": "Sn6", "centre's_charge": 1.99, "centre's_neighbours": [{"atoms": "Sn6–O5", "group": "OH(In), which leaves", "length_ang": 3.135, "bond_order": 0.05, "charge": -0.93, "hydrogen_bonds_accepted": 1}, {"atoms": "Sn6–O7", "group": "OH", "length_ang": 1.999, "bond_order": 0.66, "charge": -0.96, "hydrogen_bonds_accepted": 0, "angle_from_the_leaving_atom": 58}, {"atoms": "Sn6–O9", "group": "OH", "length_ang": 2.005, "bond_order": 0.65, "charge": -0.95, "hydrogen_bonds_accepted": 0, "angle_from_the_leaving_atom": 169}, {"atoms": "Sn6–F10", "group": "F", "length_ang": 2.044, "bond_order": 0.43, "charge": -0.7, "hydrogen_bonds_accepted": 0, "angle_from_the_leaving_atom": 86}, {"atoms": "Sn6–O11", "group": "OH", "length_ang": 2.069, "bond_order": 0.5, "charge": -0.89, "hydrogen_bonds_accepted": 1, "angle_from_the_leaving_atom": 90}, {"atoms": "Sn6–O14", "group": "OH", "length_ang": 2.036, "bond_order": 0.56, "charge": -0.88, "hydrogen_bonds_accepted": 1, "angle_from_the_leaving_atom": 79}]}, "the products' complex"], "barrier_at_25_C_kJ_per_mol": {"ωB97M-V": 54.2, "PBE0-D3(BJ)": 51.0, "r²SCAN-D4": 58.2, "LC-ωPBE-D3(BJ)": 55.6, "ωB97M-V in C-PCM": 47.0}}, "net_reaction": {"about": "That bond's reaction with the neutral reagent, between separate molecules in the continuum with no explicit water, each at 1 mol/L but for water, which is pure. Against eight measured equilibria, ωB97M-V's net reactions are 28 kJ/mol (109%) too favourable for the four in which HF replaces a borate's OH, and 6 (47%) off on average for the rest. Against the NBS tables (Wagman et al., J. Phys. Chem. Ref. Data 11, Suppl. 2, 1982), ωB97M-V in SMD hydrates a lone HF 14 kJ/mol (43%) too weakly, and a water 4 kJ/mol (16%) too strongly, which by itself makes the side with HF too high.", "smiles": "F + [OH][In]([OH])(<-[OH2])[O][Sn]([OH])([OH])[OH] >> [OH][In]([OH])([OH])<-[OH2] + [OH][Sn]([OH])([OH])[F]", "free_energy_at_25_C_kJ_per_mol": {"ωB97M-V": -26.0, "PBE0-D3(BJ)": -22.1, "r²SCAN-D4": -24.6, "LC-ωPBE-D3(BJ)": -26.1, "CCSD(T)": -18.6, "ωB97M-V in C-PCM": -17.2}, "energy_without_thermal_terms_by_ωB97M-V_kJ_per_mol": -1.2}, "starts_in_the_search": 10890, "series": ["Sn(OH)₃ bound to a metal through O, in which what changes is the group that leaves", "Sn(OH)₃–OIn(OH)₂(H₂O) with each etchant"], "structures_ang": {"the separate cluster": ["O 2.135 0.627 2.503", "In 0.316 -0.018 1.835", "O -1.032 -0.760 3.182", "O 0.867 -1.789 0.595", "O -0.501 1.229 0.406", "Sn -0.664 0.874 -1.496", "O 0.386 2.025 -2.724", "O -2.467 1.193 -2.258", "O -0.155 -1.062 -1.714", "H 2.230 0.404 3.443", "H -1.922 -0.691 2.802", "H 0.567 -1.637 -0.353", "H 1.827 -1.939 0.563", "H 1.318 2.087 -2.452", "H -3.153 0.721 -1.757", "H 0.247 -1.264 -2.576"], "the reactants' complex": ["O -1.549 1.256 -3.145", "In -0.890 0.706 -1.090", "O -1.659 -1.352 -1.164", "O -2.895 1.452 -0.456", "O -0.396 0.237 0.927", "Sn 0.879 -1.313 1.637", "O -0.410 -2.634 0.682", "O 2.103 0.456 2.220", "O -0.094 -1.243 3.426", "F 1.883 2.441 0.757", "O 1.991 -1.247 -0.112", "O 0.958 0.000 -2.021", "O -0.044 2.684 -0.730", "O 2.272 -2.577 2.412", "H 3.049 0.251 2.299", "H -1.188 -1.929 -0.449", "H -3.632 0.850 -0.659", "H -3.148 2.318 -0.822", "H -1.043 -3.020 1.308", "H 2.024 1.279 1.594", "H -0.922 -0.746 3.342", "H -2.510 1.224 -3.292", "H -0.381 1.029 1.486", "H 2.244 -2.143 -0.382", "H -1.531 -1.797 -2.018", "H 1.542 0.729 -2.290", "H 1.456 -0.530 -1.269", "H 0.797 2.603 -0.108", "H 0.233 3.158 -1.531", "H 2.011 -2.862 3.302", "H -1.149 0.722 -3.854"], "saddle 1": ["O -2.095 -1.414 0.523", "In 0.054 -1.251 0.885", "O -0.130 -2.420 2.771", "O 2.200 -0.848 1.110", "O 0.208 -0.437 -1.100", "Sn 0.687 1.517 -1.693", "O 2.229 1.249 -0.347", "O 0.485 -3.272 0.038", "O 0.482 3.470 -1.243", "F -1.056 2.346 0.666", "O -1.120 1.342 -2.647", "O -2.814 0.820 -0.546", "O -0.274 0.536 2.078", "O 1.783 1.342 -3.362", "H 0.603 -3.265 -0.928", "H 0.576 -3.073 2.926", "H 2.774 -1.536 0.735", "H 2.336 0.001 0.545", "H 2.476 2.087 0.075", "H -0.194 -3.946 0.218", "H -0.118 3.448 -0.467", "H -2.437 -0.544 0.092", "H -0.525 -0.757 -1.652", "H -1.377 2.188 -3.049", "H -0.166 -1.868 3.572", "H -2.275 1.451 -0.002", "H -2.352 0.895 -1.418", "H -0.590 1.351 1.496", "H 0.524 0.820 2.553", "H 2.731 1.332 -3.152", "H -2.625 -1.564 1.323"], "intermediate 1": ["O 0.139 2.374 1.171", "In 0.576 1.296 -0.682", "O -1.565 1.027 -1.000", "O 0.924 0.069 -2.479", "O 0.905 -0.397 0.567", "Sn -0.536 -1.356 1.834", "O -0.560 0.508 2.749", "O 0.426 3.190 -1.849", "O -0.199 -2.956 0.568", "F 1.053 -1.899 2.990", "O -1.824 -2.287 3.117", "O 2.747 1.822 -0.661", "O -0.133 -2.264 -2.012", "O -2.167 -0.724 0.681", "H 1.024 3.254 -2.615", "H -1.881 0.277 -0.331", "H 0.563 -0.870 -2.318", "H 1.861 -0.028 -2.716", "H -1.403 0.660 3.203", "H -0.468 3.362 -2.195", "H -0.794 -3.694 0.770", "H -0.198 1.677 1.864", "H 1.424 -1.068 0.097", "H -1.332 -2.719 3.831", "H -1.777 0.717 -1.895", "H 3.269 1.265 -0.057", "H 2.942 2.742 -0.409", "H -0.158 -2.545 -1.049", "H 0.272 -3.003 -2.491", "H -2.576 -1.481 0.234", "H -0.551 3.051 1.085"], "saddle 2": ["O -0.615 -0.550 2.786", "In -1.043 -0.983 0.789", "O 0.922 -2.005 0.604", "O -2.971 0.237 0.958", "O 0.048 1.006 0.124", "Sn 1.542 1.204 -1.526", "O 2.465 -0.263 -0.451", "O -2.082 -2.920 1.370", "O 0.398 -0.351 -2.537", "F 2.390 2.657 -0.403", "O 2.969 1.169 -2.963", "O -1.501 -1.281 -1.219", "O 0.810 1.505 2.360", "O 0.229 2.499 -2.366", "H -2.896 -3.113 0.873", "H 1.291 -2.260 1.465", "H -2.910 1.005 1.552", "H -3.289 0.586 0.107", "H 3.209 -0.639 -0.948", "H -2.328 -2.972 2.310", "H -0.421 -0.763 -2.005", "H 0.289 0.692 2.728", "H -0.658 1.646 -0.081", "H 2.785 1.832 -3.646", "H 1.592 -1.354 0.183", "H -1.608 -2.225 -1.412", "H 0.060 -0.067 -3.402", "H 1.756 1.316 2.475", "H 0.496 1.343 1.171", "H 0.497 3.412 -2.176", "H -1.426 -0.362 3.284"], "intermediate 2": ["O 2.351 -1.496 -2.800", "In 1.045 -1.204 -0.974", "O 2.562 -0.459 0.449", "O 1.214 -3.162 -0.394", "O -0.454 -0.698 0.750", "Sn -0.672 1.548 1.772", "O -2.637 1.277 1.251", "O 0.982 0.852 -1.681", "O -0.358 2.295 -0.113", "F -0.924 0.375 3.395", "O 1.358 1.294 1.885", "O -0.827 -1.433 -2.220", "O -2.786 -0.763 -0.431", "O -0.838 3.231 2.877", "H 1.865 1.250 -1.757", "H 2.916 -1.157 1.025", "H 0.701 -3.726 -0.993", "H -3.494 -1.382 -0.199", "H -3.177 1.092 2.037", "H 0.435 1.467 -1.047", "H -1.201 2.524 -0.536", "H 2.966 -2.245 -2.726", "H -0.282 -1.318 1.483", "H 1.645 1.240 2.810", "H 2.114 0.231 1.065", "H -1.637 -1.156 -1.722", "H -0.811 -0.896 -3.031", "H -2.915 0.054 0.136", "H -1.371 -0.924 0.403", "H -0.665 4.017 2.337", "H 2.893 -0.728 -3.053"], "saddle 3": ["O -3.074 1.703 0.786", "In -1.886 0.183 0.079", "O -1.330 -0.778 1.993", "O -1.972 0.856 -2.105", "O 0.124 1.075 0.073", "Sn 2.401 -0.557 0.683", "O 4.156 -1.434 1.081", "O -3.786 -1.025 -0.197", "O 2.160 1.078 1.844", "F 3.284 0.622 -0.748", "O 1.140 -1.531 1.975", "O -1.012 -1.626 -0.800", "O 1.288 1.832 -2.133", "O 1.555 -1.569 -0.862", "H -4.541 -0.689 0.317", "H -1.469 -0.201 2.762", "H -1.091 1.079 -2.458", "H 2.145 1.488 -1.794", "H 4.085 -2.013 1.857", "H -3.705 -1.966 0.034", "H 2.792 1.771 1.594", "H -2.525 2.485 0.952", "H 0.488 1.501 -0.762", "H 1.101 -2.478 1.767", "H -0.347 -1.060 2.013", "H -1.340 -1.819 -1.693", "H 0.008 -1.604 -0.859", "H 1.434 2.774 -2.310", "H 0.542 1.489 0.857", "H 1.886 -1.240 -1.714", "H -2.513 1.654 -2.231"], "the products' complex": ["O -2.692 2.784 0.917", "In -1.818 1.248 -0.525", "O -1.394 0.181 1.334", "O -2.512 2.425 -2.065", "O 0.173 2.191 -0.372", "Sn 2.218 -1.099 0.489", "O 1.916 0.882 0.949", "O -3.817 0.155 -0.339", "O 1.401 -0.996 -1.387", "F 4.054 -0.755 -0.306", "O 0.347 -1.655 1.129", "O -1.073 -0.472 -1.688", "O 2.532 -3.299 -0.134", "O 3.032 -1.710 2.242", "H -3.769 -0.706 0.110", "H -1.117 0.763 2.060", "H -2.394 1.958 -2.905", "H 3.294 -3.729 0.290", "H 2.748 1.373 1.036", "H -4.253 -0.015 -1.192", "H 1.955 -0.479 -1.992", "H -2.126 2.995 1.679", "H 0.548 2.414 -1.239", "H 0.390 -2.138 1.968", "H -0.673 -0.558 1.258", "H -0.072 -0.680 -1.559", "H -1.553 -1.294 -1.498", "H 2.645 -3.433 -1.091", "H 0.894 1.661 0.138", "H 3.999 -1.648 2.207", "H -2.882 3.636 0.489"], "saddle 4": ["O 0.615 -0.910 1.247", "In 0.372 0.938 0.061", "O 2.535 1.347 0.416", "O 1.080 -0.082 -1.759", "O -1.638 0.696 -0.336", "Sn -2.067 -2.266 -1.269", "O -2.551 -0.712 -2.429", "O 0.494 2.915 -1.039", "O -2.542 -4.001 -2.155", "F -3.858 -2.156 -0.291", "O -0.149 -2.291 -2.044", "O 0.051 2.166 1.918", "O 2.552 2.246 2.956", "O -1.243 -2.549 0.571", "H -0.222 3.044 -1.685", "H 2.718 1.634 1.350", "H 0.592 -0.981 -1.907", "H 0.953 0.441 -2.566", "H -2.334 0.051 -1.842", "H 1.322 3.061 -1.527", "H -3.444 -4.272 -1.921", "H -0.102 -1.594 0.995", "H -2.181 0.807 0.459", "H 0.393 -2.988 -1.641", "H 3.105 0.580 0.240", "H 0.877 2.247 2.460", "H -0.632 1.802 2.505", "H 2.795 1.648 3.682", "H 2.972 3.096 3.165", "H -1.939 -2.569 1.249", "H 1.475 -1.348 1.135"]}, "run_times": ["search by a learned potential (OrbMol-v2) plus a model of solvation (31 atoms): 779 s on 32 vCPUs (Intel Xeon).", "convergence of saddles, with the descents to their ends, by B3LYP-D4 in C-PCM water, in PySCF, 8 runs (31 atoms): 804 to 1,633 s each on 16 vCPUs (AMD EPYC, Intel Xeon).", "relaxation of the lowest candidates by B3LYP-D4 in C-PCM water, in PySCF, 6 runs (31 atoms): 355 to 1,272 s each on 16 vCPUs (AMD EPYC, Intel Xeon).", "search by a learned potential (OrbMol-v2) plus a model of solvation, 5 runs (15 to 31 atoms): 173 to 2,504 s each on 16 vCPUs (AMD EPYC, Intel Xeon).", "vibrations by B3LYP-D4 in C-PCM water, in PySCF, 12 runs (31 atoms): 830 to 1,746 s each on 32 vCPUs (AMD EPYC, Intel Xeon).", "def2-TZVPD single points in PySCF, in four functionals in SMD water, and in ωB97M-V also in C-PCM and a vacuum, 14 runs (31 atoms): 908 to 1,408 s each on 8 vCPUs (AMD EPYC, Intel Xeon).", "relaxation of the lowest candidates by B3LYP-D4 in C-PCM water, in PySCF (16 atoms): 409 s on 8 vCPUs (Intel Xeon).", "vibrations by B3LYP-D4 in C-PCM water, in PySCF (16 atoms): 333 s on 16 vCPUs (AMD EPYC).", "relaxation of the lowest candidates by B3LYP-D4 in C-PCM water, in PySCF, 8 runs (2 to 15 atoms): 12 to 165 s each on 4 vCPUs (AMD EPYC, Intel Xeon).", "vibrations by B3LYP-D4 in C-PCM water, in PySCF, 4 runs (2 to 15 atoms): 7 to 311 s each on 4 vCPUs (AMD EPYC).", "search by a learned potential (OrbMol-v2) plus a model of solvation, 3 runs (2 to 10 atoms): 11 to 213 s each on 4 vCPUs (AMD EPYC).", "def2-TZVPD single points in PySCF, in four functionals in SMD water, and in ωB97M-V also in C-PCM and a vacuum, 5 runs (2 to 16 atoms): 11 to 436 s each on 4 vCPUs (AMD EPYC, Intel Xeon)."]}